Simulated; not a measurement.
{"formula": "Fr2SeBr4Cl2", "space_group": "I4/mmm", "property": "spin–orbit splittings at the band edges", "method": {"name": "r²SCAN with spin–orbit coupling", "program": "dft", "known_error": "In our tests on 11 semiconductors with no atom heavier than tellurium, r²SCAN's split-off energies were typically 5% under the measured ones (in Carrier and Wei, arXiv:cond-mat/0403409), while its gaps are usually too narrow, and its spin splittings have had only one test against measurement (Sakano et al., arXiv:1205.3005)."}, "notes": ["The bands, and so the gap, were made self-consistent with spin–orbit coupling, with no atom moved.", "The crystal has an inversion, which with time reversal keeps every level twofold, so no band's spins are split.", "Coordinates of k are in the reciprocal axes of the conventional cell.", "The remaining notes are on the crystal's structure and ground state.", "Nearly all the compounds of Fr from which the hull is built are copies of like elements' compounds, so a missing competing phase is likelier than usual.", "The gap of a halide in r²SCAN+rVV10 is typically 25 to 35% too narrow, by our tests."], "values": {"r²SCAN_gap_without_the_coupling_eV": 2.07, "r²SCAN_gap_with_the_coupling_eV": 2.01, "valence_top_at": "Γ", "conduction_bottom_at": "zone-boundary point k = (0.5, 0, 0.5)", "valence_spin_splitting_meV": 0, "valence_spin_splitting_coefficient_α_eV_Å": 0, "conduction_spin_splitting_meV": 0, "conduction_spin_splitting_coefficient_α_eV_Å": 0}, "structure": {"cell": {"a": 7.479, "c": 10.872}, "sites": [["Fr", "4d", 0, 0.5, 0.25], ["Se", "2a", 0, 0, 0], ["Br", "8h", 0.245, 0.245, 0], ["Cl", "4e", 0, 0, 0.2236]], "relaxed_in": "r²SCAN+rVV10", "starting_structure": "a guess, made by putting other elements into another crystal's structure, with its cell estimated from like compounds, by learned potentials and a fit to DFT's volumes"}, "ground_state": {"method": "r²SCAN+rVV10", "program": "dft", "energy_above_hull_meV_per_atom": 3, "magnetic_order": "none"}, "notes_on_the_results": {"notes": ["Without the coupling, neither edge is a threefold level that lies clear of the other bands, so no split-off energy is given."]}, "run_times": {"this_property": ["r²SCAN single point, 2 runs (9 atoms): 11 s (3×3×3 k-mesh) and 18 s (5×5×5 k-mesh) on 4 vCPUs (Intel Xeon).", "r²SCAN single point with band energies, 3 runs (9 atoms, 3×3×3 k-mesh): from 12 s (bands at 10 k-points) to 21 s (bands at 27 k-points) on 4 vCPUs (Intel Xeon), summing to 52 s.", "r²SCAN+SOC single point with band energies (9 atoms, 3×3×3 k-mesh, with a search for the band edges over many further k-points): 43 s on 16 vCPUs (AMD EPYC).", "Together these used 17 vCPU-minutes."]}}